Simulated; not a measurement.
{"material": "amorphous Sb₄₉Te₅₁", "family": "selector and phase-change alloys", "design": {"base": "Sb", "second": "Te", "second_percent": 51, "third": null, "third_percent": 0, "fourth": null, "fourth_percent": 0}, "nominal_atomic_percent": {"Sb": 49.0, "Te": 51.0}, "method": "One cell of this glass, which learned potentials quenched from the melt and DFT then relaxed. One cell's values scatter about the glass's. The melts were cooled under a load, which was chosen to bring six trial glasses near their measured densities. So fast a quench leaves more disorder than a real glass has, and the composition may really crystallise or unmix. VASP then calculated the cells in r²SCAN+rVV10 at one k-point, without spin. A cell counts as relaxed if no force is over 0.15 eV/Å. A learned potential proposes how the ions follow a strain or a field, and directions in which it slides are pinned. That can leave one cell's modulus a fifth too high. The moduli are Voigt's averages, an upper bound. Neighbours are counted within 0.4 Å of the sum of their covalent radii but not across four-membered rings, and their means are over the atoms. The mean bond length averages each kind of bond's median. The formation energy is from the elements' crystals and molecules, whose runs had their own cutoff and k-meshes, with no correction. The electrons' responses are plain r²SCAN's. The spectrum is of independent electrons on a finer mesh, with the empty bands raised by HSE06's shift. Tauc's line is fitted where α is 100,000 to 400,000 per cm. The index is at 1550 nm, from that spectrum alone. The index leaves out the defects' absorption, below the Tauc gap or under 0.25 eV in r²SCAN. A nearly gapless cell's index can be a fifth from the others'.", "check_against_measurements": {"summary": "Against measurements on chalcogenide films and glasses, this method's mean error, and its root-mean-square error in a change, were: density 3% low and 4% (32 cases, and 1 with no value); Young's modulus 14% low and 20% (32 cases); index 7% high and 11% (18 cases); dielectric constant κ 4% high and 24% (8 cases, and 2 with no value); Tauc gap 22% low and 29% (27 cases). Over amorphous materials of all sorts, they were 1% high and 2% for 50 bond lengths, and 1% high and 13% for 53 coordination numbers. Between like materials the Tauc gap did no better than predicting no change. There were too few cases to judge dielectric constant κ. No formation energy or thermal conductivity was compared.", "properties": {"density": {"bar": "met", "least_change_taken_as_resolved": "10%"}, "Young's modulus": {"bar": "missed, with an error in a change of 20%, against a bar of 13% and 44% for predicting no change", "least_change_taken_as_resolved": "22%"}, "refractive index": {"bar": "missed, with an error in a change of 11%, against a bar of 3.5% and 22% for predicting no change", "least_change_taken_as_resolved": "13%"}, "mean bond length": {"bar": "missed, with an error in a change of 2.7% among films, against a bar of 2% and 22% for predicting no change", "least_change_taken_as_resolved": "4%"}, "mean coordination number": {"bar": "missed, with an error in a change of 13% (15% among films), against a bar of 10% and 69% for predicting no change", "least_change_taken_as_resolved": "17%"}}, "failed": {"Tauc gap, between like materials": "an error in a change of 29%, against a bar of 9% and 24% for predicting no change"}}, "atoms_in_the_cell": {"Sb": 50, "Te": 52}, "density_g_per_cm3": 5.851, "youngs_modulus_gpa": 20.37, "mean_coordination": 2.647, "mean_bond_length_angstrom": 2.893, "formation_energy_ev_per_atom": 0.027, "refractive_index": 4.856, "tauc_gap_ev": 0.624, "bulk_modulus_gpa": 17.462, "shear_modulus_gpa": 7.801, "hse06_gap_between_levels_at_gamma_ev": 0.68, "failures": ["It gave no response to a field. Its ε∞ was very uneven or far too large, as a level in the gap can make it, and is left out."], "structure_from_the_learned_potential": {"cubic_cell_side_angstrom": 15.105, "positions_angstrom": {"Sb": [[11.51, 8.514, 1.678], [10.659, 1.885, 13.016], [13.094, 8.593, 8.72], [11.24, 10.471, 13.27], [13.768, 15.048, 4.544], [7.638, 11.907, 10.205], [4.523, 7.147, 7.24], [6.554, 10.233, 1.965], [11.662, 1.827, 7.034], [14.981, 14.296, 14.908], [2.687, 1.347, 13.477], [3.258, 13.287, 1.295], [13.884, 4.434, 9.13], [0.212, 13.871, 10.27], [8.516, 2.846, 4.278], [12.346, 13.035, 7.921], [6.26, 1.471, 12.5], [8.252, 0.641, 1.664], [5.545, 3.939, 13.882], [10.784, 5.882, 6.089], [4.212, 9.221, 10.878], [14.818, 5.776, 3.136], [2.198, 3.92, 7.231], [3.847, 4.234, 2.888], [1.895, 8.425, 7.039], [1.075, 13.259, 4.543], [3.558, 5.404, 9.385], [9.964, 13.455, 1.198], [11.537, 14.445, 14.103], [7.751, 6.933, 3.759], [14.535, 10.885, 5.05], [14.859, 6.873, 14.609], [5.098, 13.6, 5.139], [6.213, 14.119, 0.38], [6.921, 12.933, 2.969], [7.645, 6.713, 10.098], [0.583, 10.604, 13.559], [9.279, 13.884, 5.333], [4.14, 6.395, 0.987], [8.042, 2.66, 10.552], [4.285, 1.911, 6.744], [8.087, 12.111, 14.546], [3.04, 8.431, 2.814], [10.165, 9.932, 6.093], [2.921, 11.082, 7.758], [14.09, 0.165, 7.367], [13.221, 3.009, 14.086], [4.019, 13.964, 10.03], [3.248, 11.305, 4.895], [11.712, 6.412, 12.387]], "Te": [[13.49, 4.064, 6.055], [8.755, 4.962, 12.099], [12.888, 8.19, 5.878], [5.74, 7.194, 12.129], [10.277, 5.451, 3.297], [8.893, 13.527, 12.205], [9.963, 14.581, 8.042], [5.507, 8.981, 4.374], [2.809, 4.149, 13.006], [8.594, 7.59, 6.804], [11.466, 6.353, 9.326], [14.932, 8.409, 2.029], [2.154, 8.272, 13.566], [9.224, 9.085, 11.114], [14.246, 5.02, 12.031], [10.69, 10.426, 9.107], [0.071, 0.904, 12.394], [0.919, 7.274, 9.401], [12.1, 12.275, 4.656], [5.795, 9.392, 8.505], [9.737, 8.404, 14.473], [13.353, 8.865, 12.228], [5.916, 4.599, 4.811], [0.236, 2.479, 4.634], [11.02, 1.239, 4.035], [6.23, 4.177, 8.866], [12.006, 2.467, 9.864], [12.43, 11.061, 0.714], [1.647, 0.914, 1.148], [12.066, 5.335, 0.15], [3.99, 1.624, 10.73], [6.608, 14.371, 9.1], [9.135, 3.629, 6.948], [12.655, 13.344, 10.807], [3.582, 0.827, 4.176], [2.815, 14.677, 7.546], [2.561, 12.971, 13.687], [15.058, 11.322, 7.811], [12.886, 0.738, 1.087], [0.609, 12.215, 1.979], [9.399, 9.543, 3.261], [8.89, 2.766, 15.045], [1.033, 4.67, 0.85], [2.065, 6.187, 4.655], [1.25, 11.23, 10.902], [7.25, 0.723, 5.805], [5.085, 2.354, 1.062], [4.057, 10.466, 0.711], [5.526, 11.458, 12.046], [7.71, 11.617, 6.275], [6.945, 6.781, 1.004], [0.943, 2.476, 9.245]]}}, "structure_relaxed_by_dft": {"cubic_cell_side_angstrom": 15.342, "positions_angstrom": {"Sb": [[11.605, 8.617, 1.777], [10.907, 1.904, 13.204], [13.023, 8.556, 8.983], [11.453, 10.558, 13.634], [13.68, 15.13, 4.439], [7.84, 12.373, 10.34], [4.629, 7.3, 7.244], [6.713, 10.489, 1.988], [11.872, 1.837, 7.187], [15.17, 14.611, 15.125], [2.872, 1.436, 13.853], [3.267, 13.435, 1.346], [14.084, 4.505, 9.187], [0.085, 14.25, 10.487], [8.533, 2.944, 4.461], [12.481, 13.146, 8.137], [6.322, 1.627, 12.518], [8.392, 0.817, 1.618], [5.565, 4.14, 13.86], [10.951, 5.994, 6.314], [4.228, 9.457, 11.17], [0.011, 5.847, 3.301], [2.197, 3.942, 7.202], [3.958, 4.336, 2.718], [1.919, 8.316, 7.384], [0.892, 13.387, 4.667], [3.757, 5.39, 9.252], [10.069, 13.831, 1.207], [11.74, 14.732, 14.399], [7.898, 7.056, 3.826], [14.721, 11.008, 5.185], [15.161, 6.926, 14.864], [5.024, 13.688, 5.199], [6.296, 14.427, 0.51], [6.979, 13.159, 3.052], [7.722, 7.044, 10.383], [0.655, 11.013, 13.778], [9.438, 14.125, 5.473], [4.503, 6.509, 0.877], [8.292, 2.78, 10.691], [4.169, 1.743, 6.855], [8.181, 12.479, 14.772], [3.268, 8.587, 2.577], [10.196, 10.053, 6.176], [2.798, 11.061, 7.729], [14.18, 0.047, 7.263], [13.511, 3.059, 14.196], [4.145, 14.279, 10.205], [3.102, 11.414, 4.859], [11.859, 6.501, 12.635]], "Te": [[13.642, 3.95, 6.041], [8.782, 5.094, 12.306], [12.939, 8.144, 6.138], [5.758, 7.426, 12.423], [10.349, 5.523, 3.506], [9.079, 13.888, 12.484], [10.117, 14.754, 8.207], [5.51, 9.206, 4.316], [2.777, 4.24, 13.197], [8.683, 7.63, 6.903], [11.341, 6.403, 9.611], [15.122, 8.377, 2.037], [2.196, 8.707, 13.859], [9.26, 9.311, 11.387], [14.341, 5.088, 12.113], [10.862, 10.477, 9.361], [0.161, 0.923, 12.632], [1.753, 7.302, 10.08], [12.223, 12.271, 4.838], [5.829, 9.395, 8.763], [9.916, 8.5, 14.8], [13.551, 8.892, 12.626], [6.091, 4.678, 4.728], [0.02, 2.27, 4.582], [11.097, 1.192, 4.105], [6.732, 4.104, 8.707], [12.287, 2.519, 9.984], [12.603, 11.119, 0.84], [1.68, 0.937, 1.094], [12.517, 5.396, 0.153], [4.035, 1.712, 10.857], [6.673, 14.668, 9.119], [9.192, 3.514, 7.242], [12.794, 13.57, 11.001], [3.612, 0.686, 4.243], [2.649, 14.888, 7.835], [2.614, 13.218, 13.939], [15.233, 11.389, 7.984], [13.136, 0.884, 1.045], [0.626, 12.451, 2.011], [9.53, 9.767, 3.366], [9.197, 2.854, 15.237], [1.197, 4.768, 0.938], [2.498, 6.479, 4.574], [1.288, 11.721, 11.11], [7.255, 0.57, 5.6], [5.086, 2.458, 0.769], [4.315, 10.758, 0.577], [5.746, 11.764, 12.139], [7.872, 11.733, 6.433], [7.305, 6.569, 1.032], [0.87, 2.597, 9.274]]}}, "run_times": ["melt and quench on a learned NEP in LAMMPS, and an anneal on PET-MAD-S 1.6, 6 runs (98 to 102 atoms): 730 to 1,007 s each on 4 vCPUs (Intel Xeon).", "r²SCAN+rVV10 relaxation in VASP, 6 runs (98 to 102 atoms): 833 to 2,689 s each on 16 vCPUs (AMD EPYC).", "r²SCAN response to a field in VASP, 2 runs (98 to 102 atoms): 4,361 to 5,492 s each on 16 vCPUs (AMD EPYC, Intel Xeon).", "r²SCAN+rVV10 force constants in VASP, 2 runs (98 to 102 atoms): 529 to 730 s each on 16 vCPUs (Intel Xeon).", "r²SCAN+rVV10 elastic constants in VASP, 6 runs (98 to 102 atoms): 1,112 to 2,237 s each on 16 vCPUs (AMD EPYC, Intel Xeon).", "HSE06 levels in VASP, 4 runs (98 to 102 atoms): 227 to 250 s each on 16 vCPUs (AMD EPYC, Intel Xeon).", "r²SCAN optical spectrum in VASP, 4 runs (98 to 102 atoms): 512 to 1,030 s each on 16 vCPUs (AMD EPYC, Intel Xeon).", "r²SCAN response to a field in VASP, with no result, 2 runs: 115 to 117 s each on 16 vCPUs (AMD EPYC)."]}